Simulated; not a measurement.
{"formula": "C13H9ClCu2N4", "space_group": "P-1", "property": "effective masses", "method": {"name": "r²SCAN+rVV10 without spin–orbit coupling or phonons, as the bare bands' conductivity masses, averaged over each edge's carriers at 300 K", "program": "The DFT code and BoltzTraP2 26.3.1"}, "notes": ["A carrier's mass is the harmonic mean over directions.", "The distance to the next band is the least at one k-point, among the states within 0.1 eV of the edge.", "A density-of-states mass gives the effective density of states at 300 K, and can lie under the conductivity mass where a band isn't parabolic.", "Values are capped at 50 mₑ. A heavier mass is only rough, and the interpolation's noise can make it far too light.", "Coordinates of k are in the reciprocal axes of the conventional cell.", "The remaining notes are on the crystal's structure and ground state.", "r²SCAN binds monovalent Cu in halides too weakly against divalent Cu and the metal, by 0.3 to 0.5 eV for each Cu atom in our tests against measurement. So it makes the real CuCl, CuBr and CuI unstable, and halides with less Cu too stable.", "r²SCAN+rVV10 puts Cu's and Ag's filled d levels too high, so such a compound's gap is typically 0.6 to 1.1 eV too narrow, and can close."], "caution": "Some of these results are doubtful; see the notes after them.", "structure": {"cell": {"a": 8.542, "b": 9.174, "c": 9.701, "alpha": 62.84, "beta": 73.49, "gamma": 65.86}, "sites": [["Cu", "2i", 0.2274, 0.1952, 0.0833], ["Cu", "2i", 0.2369, 0.0205, 0.4602], ["C", "2i", 0.1275, 0.2479, 0.6659], ["C", "2i", 0.131, 0.201, 0.8222], ["C", "2i", 0.1785, 0.6027, 0.8651], ["C", "2i", 0.1868, 0.7191, 0.7119], ["C", "2i", 0.2552, 0.483, 0.1352], ["C", "2i", 0.2563, 0.3569, 0.3904], ["C", "2i", 0.2562, 0.3088, 0.5556], ["C", "2i", 0.258, 0.6024, 0.9731], ["C", "2i", 0.2785, 0.5026, 0.262], ["C", "2i", 0.341, 0.7261, 0.9173], ["C", "2i", 0.3445, 0.8374, 0.7626], ["C", "2i", 0.3796, 0.2679, 0.769], ["C", "2i", 0.3854, 0.3171, 0.6107], ["N", "2i", 0.2259, 0.3306, 0.186], ["N", "2i", 0.2259, 0.254, 0.3428], ["N", "2i", 0.2539, 0.212, 0.8752], ["N", "2i", 0.2681, 0.8364, 0.6591], ["H", "2i", 0.0248, 0.2365, 0.631], ["H", "2i", 0.0325, 0.1533, 0.9097], ["H", "2i", 0.1101, 0.5124, 0.8998], ["H", "2i", 0.1241, 0.7224, 0.6271], ["H", "2i", 0.2935, 0.6135, 0.2628], ["H", "2i", 0.4063, 0.7338, 0.9934], ["H", "2i", 0.4115, 0.9312, 0.7174], ["H", "2i", 0.4793, 0.2717, 0.8141], ["H", "2i", 0.4925, 0.3564, 0.5318], ["Cl", "2i", 0.1862, 0.9405, 0.2783]], "relaxed_in": "r²SCAN+rVV10", "starting_structure": "a measured one from the Crystallography Open Database"}, "values": {"electron_mass_mₑ": 1.8, "electron_masses_by_direction_mₑ": {"at 11° from [01−1]": 0.97, "at 7° from [111]": 2.5, "at 26° from [10−1]": 4.8}, "electron_mass_within_layers_mₑ": 1.5, "electron_density_of_states_mass_mₑ": 2.0, "effective_density_of_conduction_states_at_300_K_per_cm3": 7.1e+19, "conduction_bottom_at": "Γ", "distance_to_the_next_conduction_band_eV": 0.13, "hole_mass_mₑ": 21, "hole_masses_by_direction_mₑ": {"at 7° from [011]": 11, "at 10° from [01−1]": 29, "at 12° from the normal to the bc plane": "over 50"}, "hole_mass_within_layers_mₑ": 16, "hole_density_of_states_mass_mₑ": 13, "effective_density_of_valence_states_at_300_K_per_cm3": 1.2e+21, "valence_top_at": "zone-boundary point k = (0.5, 0, 0)", "distance_to_the_next_valence_band_eV": 0.0}, "ground_state": {"method": "r²SCAN+rVV10", "program": "dft", "energy_above_hull_meV_per_atom": 244, "magnetic_order": "none"}, "notes_on_the_results": {"notes": ["Holes, whose edge lies at the zone-boundary point k = (0.5, 0, 0): 11.0 mₑ at 7° from [011], 29.0 at 10° from [01−1] and 60 at 12° from the normal to the bc plane, with a harmonic mean of 21.1. Within the layers the mass runs from 11.1 mₑ at 2° from [011] to 29.4 at 2° from [01−1], with a harmonic mean of 16.1. Their density-of-states mass, with all bands and valleys, is 13.2 mₑ. At the edge's own wavevector, the next band lies 0.03 eV lower. Among the states within 0.1 eV of the edge, that vertical distance falls to zero.", "The gap of these bands, 1.57 eV, is well under HSE06's with spin–orbit coupling, 2.74, so their edges may be other states than the real ones, or have other shapes.", "The remaining notes are on the crystal's structure and ground state.", "Its volume ends 6% smaller than in the measured structure from which it began. The calculation leaves out thermal and zero-point expansion."], "on_the_method": {"known_error": "We have no test on bands as narrow as its holes', whose masses depend strongly on the functional, and whose real carriers often hop as small polarons."}}, "run_times": {"this_property": ["r²SCAN+rVV10 single point with band energies, 5 runs (58 atoms, 3×3×3 k-mesh): from 27 s (bands at 51 k-points) to 87 s (bands at 320 k-points) on 16 vCPUs, summing to 4.6 min.", "BoltzTraP2, band interpolation and Boltzmann transport (58 atoms, 10 bands, 515 irreducible k-points): 8 s on 4 vCPUs (AMD EPYC).", "Together these used 74 vCPU-minutes."]}}